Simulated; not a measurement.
{"formula": "KAuO2", "space_group": "Cmcm", "property": "relaxed structure and formation energy", "method": {"name": "r²SCAN", "program": "our DFT code", "known_error": "On oxides and halides in our tests, it missed measured formation enthalpies by 0.07 eV per atom and volumes by 1% on average. Its competing phases and elements may have used any of our builds. Put on one zero, their energies agreed within 0.13 meV per atom in nine of ten, but about one magnetic run in fifty ended in another state."}, "notes": ["A learned potential took the relaxation's first steps, and DFT finished it. No distortion of lower symmetry was looked for, except any that an order of spins or orbitals brings, so the crystal may be unstable against one.", "The values with spin–orbit coupling rest on a further run, with no atom moved. All the others leave it out. In our tests on six compounds, our DFT code and VASP differed by 0.01 eV per atom on average in the coupling's effect on the formation energy.", "The hull is built from a list of measured and predicted phases of these elements, in the same method. Most of those were relaxed by a learned potential and then loosely by DFT, which in a few left the potential's cell as it was.", "In our tests the cohesive energies of 22 transition metals missed by 0.4 eV per atom on average, and a compound carries its elements' errors in proportion.", "The formation energy is relative to bcc K, fcc Au and O₂ molecules.", "The relaxed crystal is itself among the listed phases, one from the Materials Project.", "In our tests on compounds of Rh, Ir, Pd, Pt or Au with oxygen or a halogen, the gap in r²SCAN was typically 30 to 50% narrower than HSE06's, which may itself be too wide."], "values": {"formation_energy_eV_per_atom": -0.905, "energy_above_hull_meV_per_atom": 12, "cohesive_energy_eV_per_atom": 3.39, "band_gap_eV": 1.89, "gap_is_direct": false, "least_direct_gap_eV": 2.34, "density_g_per_cm3": 5.84, "volume_Å3_per_atom": 19.06, "magnetic_order": "none", "formation_energy_with_spin_orbit_eV_per_atom": -0.93, "band_gap_with_spin_orbit_eV": 1.92, "least_direct_gap_with_spin_orbit_eV": 2.35, "dimensions_of_bonding": 3, "is_polar": false, "nearest_neighbours_Å": {"Au–O": 2.01, "K–O": 2.67}, "neighbours": {"K": "6 O (2 at 2.67 and 4 at 2.82 Å) [distorted KO₆ trigonal prism]", "Au": "4 O at 2.01 Å [AuO₄ square, angles 83 to 100°]", "O": "2 Au at 2.01 Å (97° apart) and 3 K (1 at 2.67 and 2 at 2.82 Å)"}, "shortest_distances_of_other_pairs_Å": {"Au–Au": 3.01, "K–Au": 3.28, "K–K": 3.82}, "lowest_mixture_of_other_formulas": [{"formula": "KAu2O4", "space_group": "I4_1/a", "share_of_atoms": 0.583, "formation_energy_eV_per_atom": -0.578, "structure_is_from": "Alexandria"}, {"formula": "K3AuO3", "space_group": "P2_1/c", "share_of_atoms": 0.292, "formation_energy_eV_per_atom": -1.16, "structure_is_by_analogy": true}, {"formula": "KAuO", "space_group": "I4/mmm", "share_of_atoms": 0.125, "formation_energy_eV_per_atom": -0.96, "structure_is_by_analogy": true}], "energy_above_that_mixture_meV_per_atom": -109}, "measured": ["Measured on KAuO2 (Pmmm): density 7.06 g/cm³ (X-ray powder diffraction).", "Measured on KAuO2 (Pmmm): volume 15.75 Å³/atom (diffraction)."], "structure": {"cell": {"a": 4.232, "b": 11.992, "c": 6.01}, "sites": [["K", "4c", 0, 0.2067, 0.25], ["Au", "4c", 0, 0.4972, 0.25], ["O", "8f", 0, 0.389, 0.5055]], "relaxed_in": "r²SCAN", "before_relaxation": {"source": "a calculated one from the Materials Cloud three-dimensional crystals database, as copied in the data set Massive Atomic Diversity", "space_group": "Cmcm", "cell": {"a": 4.284, "b": 11.836, "c": 5.991}, "sites": [["K", "4c", 0, 0.2053, 0.25], ["Au", "4c", 0, 0.4972, 0.25], ["O", "8f", 0, 0.3881, 0.5054]]}}, "notes_on_the_results": {"notes": ["Through its 4 O, Au shares edges with 2 Au. That count leaves out K.", "The crystal lies 12 meV per atom above another structure of this formula, one from our own calculations in space group Cmce. That structure has a formation energy of −0.917 eV per atom and 16.5 Å³ per atom, and is listed with 16 atoms in its primitive cell. On its own mesh of k-points, that structure's gap is 2.0 eV in r²SCAN.", "Another structure of this formula, a measured one (COD 1510202) in space group Pmmm, lies 6 meV per atom below the crystal.", "No moments survive from a start with parallel spins.", "The band gap is indirect, from Γ to a point near k = (0.03, 1, 0.46). The least direct gap lies at a point near k = (0.03, 1, 0.29). Here k is in the reciprocal axes of the conventional cell."]}, "run_times": {"relaxation_and_ground_state": ["Our DFT code, r²SCAN single point, 3 runs (8 atoms): from 5 s (72 k-points, spin-polarised) to 7 s (240 k-points) on 4 vCPUs, summing to 18 s.", "Our DFT code, r²SCAN relaxation (8 atoms, 72 k-points, 6 steps): 10 s on 4 vCPUs (Intel Xeon 6975P-C).", "Our DFT code, r²SCAN single point with band energies, 3 runs (8 atoms, 72 k-points): from 6 s (bands at 23 k-points) to 7 s (bands at 82 k-points) on 4 vCPUs (Intel Xeon 6975P-C), summing to 19 s.", "Our DFT code, r²SCAN+SOC single point with band energies (8 atoms, 48 k-points, bands at 14 k-points): 13 s on 4 vCPUs (AMD EPYC).", "Together these used 4.0 vCPU-minutes."]}}